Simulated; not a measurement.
{"step": "RuCp2* → Ru(cyclo[CCHCHCHCH])(Cp)* + H*", "covered_by": "NH*, 15 in the cell, or 8.9 a nm²", "abbreviations": {"Cp": "cyclopentadienyl, C5H5"}, "face": "Ru(10-15)", "about": "Part of a network of reactions for the thermal atomic layer deposition of Ru on itself. The slab was cut from the crystal at rev-vdW-DF2's lattice (a = 2.711, c = 4.276 Å), and is 7.2 Å thick, with its lowest 50% of atoms held. It has narrow (0001) terraces, between steps of both close-packed sorts. In rev-vdW-DF2's tests of this slab with Cl, CO and an adatom, a finer k-mesh than the energies' moved an energy of adsorption by up to 0.01 eV (0.6%), a wider cell (where the site was the same) by 0.01 eV (0.6%), and more held layers by 0.13 eV (7.0%), where the percentages are of those energies' mean size.", "method": "Plane-wave PAW DFT in our DFT code. rev-vdW-DF2 made the structures and vibrations, from starts that learned potentials proposed, and r²SCAN+rVV10, optB88-vdW and RPBE are single points on those structures. optB88-vdW is close kin to rev-vdW-DF2, so their agreement shows little. RPBE has no dispersion, so it binds large fragments too weakly, to the slab and to each other. A star marks what is adsorbed. Energies are electronic, with no zero-point energy unless they say so. PET-MAD ran with D3 dispersion. The slab is Ru100, with its lowest 50 atoms held, in a cell of 1.69 nm² by 27.5 Å, with a dipole correction. Its k-mesh is 2×2 shifted for structures and 2×2 shifted for energies, which are extrapolated from a Gaussian smearing of 0.2 eV. Each energy had a search for lower electronic states. rev-vdW-DF2's also tested for a magnet, and the other methods have spin only where it found one. In a bond or a structure the slab's atoms are marked (s) and the layer's (l), and z is from the slab's highest atom under the layer alone. Atoms count as bonded within 1.22 times the sum of their covalent radii plus 0.1 Å, and hollows of different stacking aren't told apart. Wavenumbers are with the slab held still, so by the reduced mass the stretch of a bond to one of its atoms is too low, by up to about half where that atom is much the lighter. The layer is held still too, so the stretch of a heavy atom's bond to one of its light atoms can be several times too low. The layer's copies are spectators, and whatever the equation names is added to them. Every structure has that same count, which stay whole on the slab but are arranged anew, and its energy is taken against the layer alone, as its own search arranged it, which needn't be the lowest way. What is added can squeeze the spectators into the rest of a small cell, which can cost more than on a wide face at this coverage. Only a metal atom that is added, bare or in a complex, may bond to spectators, and not if one of its ligands is their like. Any other bond to one counts as another species, and so as another step. Whether such a layer would form, or last at a process's temperature, isn't tested here. Each reactant and product is at its lowest found, in a cell of its own with the whole layer. But RuCp2* was sought by landing the free molecule, so a lower form may lie behind a barrier. A path may pass through such a form, and the values still count from the given one.", "the_layer_alone_in_rev-vdW-DF2": {"copies_by_their_bonds": {"N to 3 Ru": 11, "N to 2 Ru": 2, "N to 4 Ru": 2}}, "search": "The learned potential PET-MAD began 18 scans and 40 guesses with the bonds half made, tried tops in 64 further arrangements of the spectators, and refined the lowest. A further search put DFT's top on the clean face among the spectators. DFT tried only the lowest few paths, and a lower one may exist. Moves between sites, of the spectators too, are taken to be faster than the step.", "known_errors": ["Against 15 barriers of small molecules on Ru, Rh, Ir and NiAl, derived from measurements (three are those of functionals that match molecular beams, one of them RPBE), the mean absolute error was 0.41 eV (46% of the mean size) in rev-vdW-DF2, 0.50 (55%) in r²SCAN+rVV10, 0.35 (39%) in optB88-vdW and 0.16 (18%) in RPBE. On average rev-vdW-DF2 put the 7 from the gas 0.56 eV (77%) too low, the 5 splittings on the surface 0.29 eV (31%) too low and the 3 recombinations 0.28 eV (22%) too high. In rev-vdW-DF2, 29 differences between them of over 0.2 eV (0.87 on average) were 58% off, and 86% had the right sign. So rev-vdW-DF2 missed our pass mark (0.2 eV and 25%, with differences under 50% off and 85% right in sign). RPBE met it. Trends between faces are barely tested. No measured case had a halogen, a precursor or a large ligand, or was on Mo or a silicide.", "In all 26 whole reactions that were checked against tabulated enthalpies (of metal halides, carbonyls and RuO₄), all four methods put the way from the gaseous precursor to the film too far uphill, by a mean 1.6 to 1.9 eV a molecule (47% to 57% of the mean size). Their spread doesn't show this error, and how it's shared among the steps is unknown.", "That check is of clean faces. Among spectators only two values were checked, water's binding among O on Ru and CO's barrier to burning among O on Rh (with 0.44 of a layer, against the measured 0.5), and the mean absolute error was 0.18 eV (20% of the mean size) in rev-vdW-DF2, 0.33 (37%) in r²SCAN+rVV10, 0.18 (21%) in optB88-vdW and 0.27 (30%) in RPBE. These are too few for a pass.", "A lower arrangement may exist. A fragment that is no step's reactant has seldom had such a start.", "Of 161 random states and tops on covered faces, a search twice as long from another seed found one lower by over 0.1 eV for 29 (18%), by 1.12 eV at most, and only a higher one for 25. It found one for 1 of the 2 that had none.", "In 14 random cases with no spin in the narrower cells, VASP's r²SCAN+rVV10 gave the saddles' heights over their two ends within 0.008 eV of this program's on average (1.0% of their mean size), and 0.04 eV at worst."], "outcome": "The top is a saddle that was converged on DFT's forces, with a negative curvature along its mode. DFT relaxations from its two sides gave the structures before and after it. Those could stop at 0.05 eV/Å, so either may be a shelf and no true minimum.", "top_above_the_reactants_eV": {"covered": {"rev-vdW-DF2": 0.64, "r²SCAN+rVV10": 0.66, "optB88-vdW": 0.75, "RPBE": 0.96, "range": "0.32 eV, 43% of their mean size (0.11 eV without RPBE)"}}, "top_above_the_free_molecule_eV": {"covered": {"rev-vdW-DF2": -0.19, "r²SCAN+rVV10": -0.38, "optB88-vdW": -0.28, "RPBE": 1.34, "range": "1.72 eV, 314% of their mean size (0.19 eV without RPBE)", "signs": "differ, but only by RPBE's"}, "clean": {"rev-vdW-DF2": -3.35, "r²SCAN+rVV10": -3.7, "optB88-vdW": -3.15, "RPBE": -0.73}}, "rise_of_the_top_from_the_clean_face_eV": {"rev-vdW-DF2": 3.16, "r²SCAN+rVV10": 3.31, "optB88-vdW": 2.88, "RPBE": 2.07, "range": "1.24 eV, 43% of their mean size (0.43 eV without RPBE)", "signs": "agree"}, "rates": {"about": "By transition-state theory, at kT/h over the highest in free energy of the top and the two sides, with no tunnelling, diffusion or count of equivalent paths. Where two fragments meet, a constant is per site, and is to be multiplied by both coverages. The adsorbate's atoms vibrate harmonically on a rigid slab, with imaginary modes and those under 50 cm⁻¹ raised to that, which understates the entropy of what is loosely bound. They leave out the layer's own vibrations and the entropy of its arrangements. The products apart have no energy here, so no rise to them is counted.", "°C": [200, 300, 400], "forward": {"rev-vdW-DF2_zero_point_change_to_the_top_eV": -0.18, "rev-vdW-DF2_prefactor_over_the_top_at_300_°C_per_s": "2.3e+12", "log10_rate_constant_per_s": {"rev-vdW-DF2": [7.4, 8.3, 9.0], "r²SCAN+rVV10": [7.2, 8.2, 8.8], "optB88-vdW": [6.3, 7.4, 8.2], "RPBE": [4.1, 5.6, 6.6], "range": [3.3, 2.7, 2.4], "range_without_RPBE": [1.1, 0.9, 0.8]}}, "from_the_gas": {"about": "Of an ideal gas that is trapped at every collision, and then either leaves or takes this step, on 15 sites a nm². It assumes a free way to where the path begins, which may be a ready hole in the layer, so the real chance may be orders of magnitude lower.", "collisions_per_site_and_s_at_10_Pa": [5300.0, 4800.0, 4500.0], "log10_chance_per_collision_if_the_way_in_is_free": {"rev-vdW-DF2": [-1.1, -1.5, -1.8], "r²SCAN+rVV10": [0.0, -0.2, -0.5], "optB88-vdW": [-0.4, -0.8, -1.2], "RPBE": [-17.3, -14.9, -13.2], "range": [17.3, 14.7, 12.7], "range_without_RPBE": [1.1, 1.3, 1.3]}}}, "in_rev-vdW-DF2": {"apart": {"RuCp2*": "it lies clear of the slab"}, "along_the_path": {"before": {"eV_against_the_top_on_the_structures_mesh": -0.41, "parting_C16–H17_Å": 1.09, "bonded": "no bond to the slab"}, "top": {"eV_against_the_top_on_the_structures_mesh": 0.0, "parting_C16–H17_Å": 1.4, "bonded": "C to 1 Ru; H to 1 Ru"}, "after": {"eV_against_the_top_on_the_structures_mesh": -0.41, "parting_C16–H17_Å": 2.31, "bonded": "C to 1 Ru; H to 4 Ru"}}, "at_the_top": {"bonds_to_the_slab_Å": {"C16–Ru(s)": [2.19], "H17–Ru(s)": [1.74]}, "own_bonds_Å": {"Ru1–C2": 2.18, "Ru1–C4": 2.18, "C2–C4": 1.43, "Ru1–C6": 2.19, "C4–C6": 1.43, "Ru1–C8": 2.21, "C6–C8": 1.43, "Ru1–C10": 2.19, "C2–C10": 1.43, "C8–C10": 1.43, "Ru1–C12": 2.17, "Ru1–C14": 2.19, "C12–C14": 1.44, "Ru1–C16": 2.26, "C14–C16": 1.45, "C16–H17": 1.4, "Ru1–C18": 2.19, "C16–C18": 1.45, "Ru1–C20": 2.17, "C12–C20": 1.44, "C18–C20": 1.44}, "bader_charge_e": -0.24, "bader_charges_e": {"Ru1": 0.62, "C2": -0.1, "C4": -0.1, "C6": -0.11, "C8": -0.12, "C10": -0.11, "C12": -0.13, "C14": -0.13, "C16": -0.24, "C18": -0.13, "C20": -0.13}, "work_function_eV": {"the_layer_alone": 3.31, "with_it": 3.34}, "wavenumbers_cm-1": "561i 31 37 63 67 73 138 152 195 282 331 377 383 391 439 439 546 573 575 583 599 784 785 789 794 796 816 823 830 833 855 862 865 876 983 988 994 1005 1034 1041 1042 1089 1097 1179 1240 1274 1314 1342 1347 1356 1374 1395 1397 1451 3094 3095 3105 3113 3123 3126 3129 3136 3147", "to_the_nearest_spectators_Å": ["C20–H(l) 2.58", "H15–N(l) 2.62", "H19–N(l) 2.62"], "structure_Å": "Ru1 0.00 0.00 3.95; C2 0.30 0.95 5.89; H3 -0.50 1.22 6.57; C4 1.00 -0.31 5.87; H5 0.81 -1.16 6.52; C6 1.99 -0.24 4.84; H7 2.70 -1.03 4.59; C8 1.92 1.05 4.23; H9 2.58 1.43 3.45; C10 0.87 1.79 4.88; H11 0.58 2.81 4.66; C12 -2.12 -0.32 3.65; H13 -2.88 -0.01 4.36; C14 -1.62 0.45 2.54; H15 -1.95 1.45 2.26; C16 -0.65 -0.34 1.81; H17 -0.89 -0.46 0.43; C18 -0.53 -1.59 2.53; H19 0.13 -2.41 2.24; C20 -1.44 -1.59 3.64; H21 -1.59 -2.40 4.35; Ru(s) 0.62 0.35 0.17; H(l) -3.04 -1.64 1.62; N(l) -1.45 3.85 1.36; N(l) 2.43 -3.30 1.36"}}, "notes": ["RuCp2* is bound differently on the clean face (Ru to 5 Ru; C to 1 Ru (×6)), so the two faces' values are of unlike states.", "The two faces' tops are bound in unlike ways, so their difference includes a change of path.", "Where a top lies below the reactants or the products, the barrier is only the rise to the higher of those.", "In RPBE the reactant lies above the free molecule at this structure, so barriers and rates from that state mean little there."], "doubts": ["The barrier to getting through the layer from the gas has no estimate here, and may be what limits this step.", "Some of these results are doubtful; see the notes after them."], "notes_on_the_results": {"doubts": ["In rev-vdW-DF2 1 of 2 starts of RuCp2* on the clean face didn't stay as they were. The lowest of those became Ru(Cp)* + (Cp)*, 1.53 eV below the given state, which may be short-lived."]}, "run_times": ["a search for a fragment's layers with the learned potential PET-MAD (170 atoms): 4,888 s on 16 vCPUs (AMD EPYC).", "anneals by molecular dynamics, and relaxations with a learned potential, and not DFT (130 atoms): 36 s on one shared H100.", "relaxations with a learned potential, and not DFT (130 atoms): 1 s on one shared H100.", "rev-vdW-DF2 relaxation of a slab in our DFT code, 4 runs (130 atoms): 143 to 229 s each on 16 vCPUs (AMD EPYC).", "rev-vdW-DF2 single point on a slab in our DFT code, with a search for lower electronic states, 4 runs (130 to 151 atoms): 102 to 1,199 s each on 16 vCPUs (AMD EPYC).", "a search for a fragment's poses with the learned potential PET-MAD (121 atoms): 1,152 s on 16 vCPUs (AMD EPYC).", "a search for a step's saddles with the learned potential PET-MAD, 3 runs (121 to 151 atoms): 578 to 1,468 s each on 16 vCPUs (AMD EPYC).", "a search for a fragment's poses among spectators with the learned potential PET-MAD (151 atoms): 1,254 s on 16 vCPUs (AMD EPYC).", "rev-vdW-DF2 search for a saddle and its ends in our DFT code, with the learned potential PET-MAD choosing the steps (151 atoms): 1,739 s on 16 vCPUs (Intel Xeon).", "r²SCAN+rVV10 single point on a slab in our DFT code, with a search for lower electronic states, 2 runs (130 to 151 atoms): 470 to 670 s each on 16 vCPUs (AMD EPYC, Intel Xeon).", "optB88-vdW single point on a slab in our DFT code, with a search for lower electronic states, 2 runs (130 to 151 atoms): 102 to 119 s each on 16 vCPUs (AMD EPYC).", "RPBE single point on a slab in our DFT code, with a search for lower electronic states, 2 runs (130 to 151 atoms): 77 to 140 s each on 16 vCPUs (AMD EPYC, Intel Xeon).", "rev-vdW-DF2 force constants of an adsorbate by finite differences in our DFT code, 4 runs (151 atoms): 1,323 to 2,558 s each on 16 vCPUs (AMD EPYC)."]}